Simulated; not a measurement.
{"formula": "Sr3Ge4", "space_group": "Immm", "property": "optical response and colour of a metal", "method": {"name": "r²SCAN", "program": "dft", "known_error": "In our tests on 21 metals, its reflectance near 633 nm missed the measured one by 4 percentage points in the median, but by 19 to 28 in copper, TiN and AuAl₂, and in an earlier test by 38 in VN."}, "notes": ["The spectrum is that of independent particles, without local fields or spin–orbit coupling. The free electrons' damping isn't calculated, but taken as 0.1 eV. The transitions between bands are smeared by 0.1 eV, and their lifetimes, which would smooth peaks and dips, are left out.", "A reflectance is a flat surface's at normal incidence, and the colour is that of its mirror reflection in daylight. They and ε are means over polarisations. The film is free-standing and has that mean ε, and the sunlight is AM1.5G. The sphere is far smaller than the wavelength, and a value for a range is a mean over photon energy.", "The lowest plasmon is taken as the first energy at which ε₁ rises through zero with an ε₂ under 2, or under 5 if that zero is sharp. The strongest peak of energy loss can lie far higher. Over 8 eV ε₁ often grazes zero, so the plasmon can be many eV wide, and another zero could have counted. Its energy hasn't been tested against measurement."], "caution": "The crystal's structure or ground state is in some doubt; see the notes after the results.", "structure": {"cell": {"a": 4.183, "b": 4.786, "c": 19.11}, "sites": [["Sr", "2a", 0, 0, 0], ["Sr", "4j", 0.5, 0, 0.182], ["Ge", "4i", 0, 0, 0.4318], ["Ge", "4j", 0.5, 0, 0.3539]], "relaxed_in": "r²SCAN", "starting_structure": "a calculated one from the Alexandria database"}, "values": {"unscreened_plasma_energy_of_free_electrons_eV": 3.47, "least_unscreened_plasma_energy_over_polarisations_eV": 1.95, "polarisation_of_plasmon_and_onset": "along a", "lowest_plasmon_eV": 12.67, "interband_onset_eV": null, "reflectance_percent": {"450 nm": 44, "550 nm": 33, "633 nm": 30, "650 nm": 30}, "permittivity_at_633_nm": {"ε1": 6.5, "ε2": 7.6}, "interband_ε2": {"0.5 eV": 21, "0.75 eV": 25, "1 eV": 17, "1.25 eV": 9.2, "1.5 eV": 6.2, "2 eV": 7.4, "3 eV": 15, "5 eV": 5.9}, "colour_CIELAB": {"L*": 65, "a*": 0, "b*": -12, "C*": 12}, "sunlight_absorbed_by_an_opaque_piece_percent": 56, "daylight_through_a_10_nm_film_percent": 42, "width_of_hyperbolic_range_eV": 0.0, "absorption_of_a_small_sphere_in_water_um2_per_um3": {"400 to 700 nm": 10, "700 to 1350 nm": 12}, "mean_interband_ε2_from_800_to_2500_nm": 16}, "ground_state": {"method": "r²SCAN", "program": "dft", "energy_above_hull_meV_per_atom": 43, "magnetic_order": "none"}, "notes_on_the_results": {"notes": ["The free electrons' plasma energy is 3.47 eV (5.1 along a, 2.6 along b and 1.9 along c). The plasmon is given for light polarised along a, where the crystal conducts best. That polarisation's ε₁ first rises through zero at 1.56 eV, but with an ε₂ of 5.8 that is too damped to count as a plasmon. The lowest zero that is sharp, or has little loss, is the plasmon at 12.67 eV. By axis, the lowest plasmons are: none under 8 eV (a zero at 1.56 eV is too damped) along a, 1.45 eV along b and none under 8 eV (a zero at 0.31 eV is too damped) along c.", "Up to 8 eV, the mean ε₂ of the transitions between bands has local peaks of 25 at 0.7 eV and 16 at 2.8 eV. For light polarised along a, the ε₂ of the transitions between bands is already over 1 at 0.3 eV, the lowest energy that is looked at, so no onset is given. A clear window, in which it stays under 1 just above the plasmon, is looked for only where the plasmon lies under 5 eV.", "At 633 nm, by axis, ε is 6.2 + 7.1i along a, 5.4 + 2.7i along b and 7.8 + 13i along c. Depending on the polarisation, it reflects 30% along a, 19% along b and 41% along c, a contrast of 22 points.", "Between 0.5 and 5 eV, a small sphere of it in water absorbs with its most prominent peak at 1.34 eV, where its cross-section for each volume is 28 μm² per μm³ and ε is −2.6 + 2.5i for the polarisation that absorbs most. By 5 eV that cross-section has risen further, to 82. The sphere's plasmon needs ε₁ near −3.5 and a small ε₂.", "From 3.00 eV to 4.57 eV, ε₁ is negative for one polarisation and positive for another, and that is the widest of several such stretches. But to count as hyperbolic it has to be larger in size than ε₂ in both, and no such range is 0.05 eV wide. Within that stretch it comes nearest at 3.52 eV, where ε is −6.9 + 11i along a, 6.4 + 7.2i along b and 0.38 + 16i along c.", "The remaining notes are on the crystal's structure and ground state.", "Another structure of this formula, one built by analogy with a form of Ca₃Ge₄, in space group P6_3/m, lies 39 meV per atom below the crystal."]}, "run_times": {"this_property": ["r²SCAN single point with independent-particle optics (7 atoms, 392 k-points, 196-point k-mesh for the optics, 112 bands, k·p interpolation between the k-points): 2.1 min on 4 vCPUs (Intel Xeon)."]}}